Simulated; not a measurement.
{"formula": "Y2Ti2O7", "space_group": "Fd-3m", "property": "relaxed structure and ground state", "method": {"name": "r²SCAN", "program": "dft", "in_general": "The crystal is relaxed with density functional theory in a plane-wave PAW code, using r²SCAN, a meta-GGA functional, with spin. DFT starts from a learned potential's guess (PET-MAD or PET-OMat) where that lies near the starting structure, and from the starting structure too where the guess goes far. A few collinear magnetic orders are tried wherever a moment survives, and the relaxation keeps the starting symmetry unless such an order lowers it. All this is at 0 K, for perfectly ordered crystals, without zero-point energy, spin–orbit coupling, a Hubbard U or long-range dispersion forces."}, "structure": {"origin_choice": 2, "cell": {"a": 10.095}, "sites": [["Y", "16c", 0, 0, 0], ["Ti", "16d", 0.5, 0.5, 0.5], ["O", "8a", 0.125, 0.125, 0.125], ["O", "48f", 0.4204, 0.125, 0.125]], "relaxed_in": "r²SCAN", "starting_structure": "a measured one from the Crystallography Open Database", "before_relaxation": {"space_group": "Fd-3m", "origin_choice": 2, "cell": {"a": 10.099}, "sites": [["Y", "16c", 0, 0, 0], ["Ti", "16d", 0.5, 0.5, 0.5], ["O", "8a", 0.125, 0.125, 0.125], ["O", "48f", 0.4247, 0.125, 0.125]]}}, "values": {"volume_Å3_per_atom": 11.69, "density_g_per_cm3": 4.98, "formation_energy_eV_per_atom": -3.646, "cohesive_energy_eV_per_atom": 7.05, "band_gap_eV": 3.28, "least_direct_gap_eV": 3.3, "magnetic_order": "none"}, "measured": ["Measured at 293 K: a = 10.099 Å (Chtoun et al., European Journal of Solid State and Inorganic Chemistry 34, 553, 1997; COD 4030878). The relaxed volume is 0.1% smaller. In the measured cell, the relaxed fractional coordinates put every atom within 0.05 Å of its measured place."], "notes_on_the_results": {"notes": ["Relaxed Y₂Ti₂O₇: space group Fd-3m, 22 atoms in the primitive cell, 11.69 Å³ per atom, 4.98 g/cm³", "Neighbours: Y has 8 O (2 at 2.19 and 6 at 2.48 Å, the nearest two 180° apart). Ti has 6 O at 1.96 Å [TiO₆ octahedron, angles 83 to 97°]. O1 has 4 Y at 2.19 Å. O2 has 2 Ti at 1.96 Å (131° apart) and 2 Y at 2.48 Å. The shortest Y–Y distance is 3.57 Å, Y–Ti 3.57 Å and Ti–Ti 3.57 Å.", "Formation energy: −3.646 eV per atom, from hcp Y (space group P6_3/mmc, ferromagnetic in r²SCAN, unlike the real metal; the moments lower it by about 40 meV per atom), ω-Ti (space group P6/mmm, lower in r²SCAN than its usual form) and O₂ molecules.", "Magnetism: no moments survive from a start with parallel spins.", "Band gap (r²SCAN): 3.28 eV, indirect, from X to Γ. The least direct gap is 3.30 eV, at Γ."]}, "run_times": {"this_calculation": ["r²SCAN single point, 2 runs (22 atoms): 15 s (6×6×6 k-mesh) and 34 s (4×4×4 k-mesh, spin-polarised) on 4 vCPUs (Intel Xeon).", "r²SCAN relaxation (22 atoms, 4×4×4 k-mesh, 4 steps): 37 s on 4 vCPUs (Intel Xeon).", "r²SCAN single point with band energies, 2 runs (22 atoms, 4×4×4 k-mesh): 10 s (bands at 5 k-points) and 18 s (bands at 20 k-points) on 4 vCPUs (Intel Xeon).", "Together these used 7.6 vCPU-minutes."]}}